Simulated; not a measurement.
{"formula": "La2Ni3Ga6", "space_group": "P-62m", "property": "Bader charges", "method": {"name": "r²SCAN, with Bader's analysis of the density", "program": "our DFT code", "known_error": "In our tests on over 100 crystals, our DFT code's and VASP's mean charges of an element differed by 0.01 e in the median, and by about 0.3 e at most, in perchlorates, where our DFT code's match a calculation with all the electrons."}, "notes": ["A Bader charge is not an oxidation state: in a salt it's usually smaller, and in an alloy it also counts how the atoms share the space.", "Our own script averages the atoms' charges, and gives any maximum of the density on a bond between two like atoms of a non-metal or metalloid to those atoms.", "Electrons between the atoms, as in an electride, count as an atom's unless the density has a maximum there."], "structure": {"cell": {"a": 7.522, "c": 4.105}, "sites": [["La", "2c", "1/3", "2/3", 0], ["Ni", "3g", 0.3621, 0, 0.5], ["Ga", "3f", 0.1972, 0, 0], ["Ga", "3g", 0.6937, 0, 0.5]], "relaxed_in": "r²SCAN", "starting_structure": "a calculated one from the Alexandria database"}, "values": {"mean_charges_e": {"La": 1.5, "Ni": -0.72, "Ga": -0.14}, "mean_basin_volumes_Å3": {"La": 21.6, "Ni": 16.9, "Ga": 17.9}}, "ground_state": {"method": "r²SCAN", "program": "our DFT code", "energy_above_hull_meV_per_atom": 119, "magnetic_order": "none"}, "run_times": {"this_property": ["Our DFT code, r²SCAN single point with Bader charges (11 atoms, 588 k-points): 47 s on 4 vCPUs (AMD EPYC)."]}}